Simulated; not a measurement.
{"formula": "NaNb2O4(PO4)", "space_group": "P2_12_12_1", "property": "effective masses", "method": {"name": "r²SCAN without spin–orbit coupling or phonons, as the bare bands' conductivity masses, averaged over each edge's carriers at 300 K", "program": "The DFT code and BoltzTraP2 26.3.1", "known_error": "We have no test on bands as narrow as its holes', whose masses depend strongly on the functional, and whose real carriers often hop as small polarons, while in our tests the electrons' masses of 12 semiconductors were 8% off HSE06's."}, "notes": ["A carrier's mass is the harmonic mean over directions.", "The distance to the next band is the least at one k-point, among the states within 0.1 eV of the edge.", "Values are capped at 50 mₑ. A heavier mass is only rough, and the interpolation's noise can make it far too light.", "Coordinates of k are in the reciprocal axes of the conventional cell.", "The remaining notes are on the crystal's structure and ground state.", "The gap in r²SCAN is typically 20 to 30% too narrow, by our tests."], "caution": "Some of these results are doubtful; see the notes after them.", "structure": {"cell": {"a": 5.402, "b": 6.709, "c": 17.94}, "sites": [["Na", "4a", 0.2102, 0.0297, 0.2853], ["Nb", "4a", 0.2449, 0.2648, 0.6258], ["Nb", "4a", 0.2447, 0.9094, 0.4615], ["P", "4a", 0.2305, 0.4499, 0.8137], ["O", "4a", 0.0286, 0.5463, 0.0914], ["O", "4a", 0.0306, 0.0413, 0.6831], ["O", "4a", 0.0362, 0.9028, 0.8938], ["O", "4a", 0.0545, 0.7183, 0.5096], ["O", "4a", 0.0679, 0.3975, 0.3308], ["O", "4a", 0.225, 0.6206, 0.2325], ["O", "4a", 0.2475, 0.2656, 0.8635], ["O", "4a", 0.2498, 0.9048, 0.0402]], "relaxed_in": "r²SCAN", "starting_structure": "a measured one from the Crystallography Open Database"}, "values": {"electron_mass_mₑ": 1.8, "electron_masses_by_direction_mₑ": {"along a": 0.86, "along b": 1.9, "along c": "over 50"}, "electron_density_of_states_mass_mₑ": 3.2, "effective_density_of_conduction_states_at_300_K_per_cm3": 1.4e+20, "conduction_bottom_at": "Γ", "distance_to_the_next_conduction_band_eV": 0.0, "hole_mass_mₑ": 5.9, "hole_masses_by_direction_mₑ": {"along b": 4.0, "along a": 4.2, "along c": 50}, "hole_density_of_states_mass_mₑ": 6.9, "effective_density_of_valence_states_at_300_K_per_cm3": 4.6e+20, "valence_top_at": "zone-boundary point k = (0, 0.5, 0)", "distance_to_the_next_valence_band_eV": 0.0}, "ground_state": {"method": "r²SCAN", "program": "dft", "energy_above_hull_meV_per_atom": 0, "magnetic_order": "none"}, "notes_on_the_results": {"notes": ["Electrons, whose edge lies at Γ: 0.86 mₑ along a, 1.87 along b and 61 along c, with a harmonic mean of 1.75. Their density-of-states mass, with all bands and valleys, is 3.16 mₑ. At the edge's own wavevector, the next band lies 0.01 eV higher. Among the states within 0.1 eV of the edge, that vertical distance falls to zero.", "Two bands meet at the valence top, to within 5 meV.", "With spin–orbit coupling the conduction bottom is at the zone-boundary point k = (0, 0, 0.5), so the electrons' masses may differ from these.", "The remaining notes are on the crystal's structure and ground state.", "The crystal's relaxation began in space group P2_1 with 48 atoms in the primitive cell, and ended within 0.03 Å of the higher symmetry of space group P2_12_12_1."]}, "run_times": {"this_property": ["r²SCAN single point with band energies, 7 runs (48 atoms, 16 k-points): from 12 s (bands at 2 k-points) to 5.2 min (bands at 320 k-points) on 16 vCPUs (AMD EPYC), summing to 16 min.", "BoltzTraP2, band interpolation and Boltzmann transport (48 atoms, 18 bands, 470 irreducible k-points): 24 s on 4 vCPUs (AMD EPYC).", "Together these used 4.2 vCPU-hours."]}}